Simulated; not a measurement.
{"formula": "BaRuIrO6", "space_group": "P312", "property": "effective masses", "method": {"name": "r²SCAN without spin–orbit coupling or phonons, as the bare bands' conductivity masses, averaged over each edge's carriers at 300 K", "program": "The DFT code and BoltzTraP2 26.3.1", "known_error": "We have no test on magnets or on bands as narrow as its holes', whose masses depend strongly on the functional, and whose real carriers often hop as small polarons."}, "notes": ["A carrier's mass is the harmonic mean over directions.", "The distance to the next band is the least at one k-point, among the states within 0.1 eV of the edge.", "The moments are held in their order, which a real crystal may have lost at 300 K. Another order, even of nearly the same energy, can halve or double a heavy mass.", "Values are capped at 50 mₑ. A heavier mass is only rough, and the interpolation's noise can make it far too light.", "The remaining notes are on the crystal's structure and ground state.", "The ground state's two gaps alone don't show whether spin–orbit coupling has inverted the bands.", "With spin–orbit coupling a gap in r²SCAN is usually too narrow, unless the bands are inverted, so it needn't be nearer the real one than the gap without.", "The magnetic orders were compared without spin–orbit coupling, which is strong on Ru and Ir, and can change which is lowest.", "r²SCAN can choose the wrong magnetic order, or give one to a crystal that really has none."], "caution": "Some of these results are doubtful; see the notes after them.", "values": {"electron_mass_mₑ": 2.2, "electron_masses_by_direction_mₑ": {"in the ab plane": 1.5, "along c": 30}, "electron_density_of_states_mass_mₑ": 3.6, "effective_density_of_conduction_states_at_300_K_per_cm3": 1.7e+20, "distance_to_the_next_conduction_band_of_its_spin_eV": 0.0, "hole_mass_mₑ": 24, "hole_masses_by_direction_mₑ": {"in the ab plane": 18, "along c": "over 50"}, "hole_density_of_states_mass_mₑ": 23, "effective_density_of_valence_states_at_300_K_per_cm3": 2.8e+21, "distance_to_the_next_valence_band_of_its_spin_eV": 0.01}, "structure": {"cell": {"a": 5.289, "c": 5.586}, "sites": [["Ba", "1a", 0, 0, 0], ["Ru", "1d", "1/3", "2/3", 0.5], ["Ir", "1f", "2/3", "1/3", 0.5], ["O", "6l", 0.0018, 0.3897, 0.6896]], "relaxed_in": "r²SCAN", "starting_structure": "a calculated one from the Alexandria database"}, "ground_state": {"method": "r²SCAN", "program": "dft", "energy_above_hull_meV_per_atom": 14, "magnetic_order": "antiferromagnetic"}, "notes_on_the_results": {"notes": ["Spin–orbit coupling, which is left out, takes much of r²SCAN's gap, so the real masses may be far from these, and even several times lighter.", "Two bands of one spin meet at the conduction bottom.", "Holes: 18.0 mₑ in the ab plane and 72 along c, with a harmonic mean of 24.0. Their density-of-states mass, with all bands and valleys, is 23.3 mₑ. At the edge's own wavevector, the next band of its spin lies 0.34 eV lower. Among the states within 0.1 eV of the edge, that vertical distance falls to about 0.01 eV.", "The gap of these bands, 0.55 eV, is well under HSE06's, 1.77, but HSE06 can overstate the gaps of such compounds, so either may be the nearer.", "The real crystal may be a metal, without these band edges.", "The magnetic cell is twice as large as the crystal's primitive cell. That folds the bands, so the next band can be the same one, brought from another wavevector.", "The remaining notes are on the crystal's structure and ground state.", "Without a U, the gap in r²SCAN of a compound with moments on an open d shell can be several times too narrow."]}, "run_times": {"this_property": ["r²SCAN single point with band energies, 6 runs (18 atoms, 196 k-points, spin-polarised): from 18 s (bands at 1 k-point) to 2.2 min (bands at 320 k-points) on 16 vCPUs, summing to 5.9 min.", "BoltzTraP2, band interpolation and Boltzmann transport (18 atoms, 18 bands, 137 irreducible k-points): 6 s on 4 vCPUs (AMD EPYC).", "Together these used 95 vCPU-minutes."]}}